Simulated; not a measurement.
{"series": "Ions by the loss of Br from SiMeₙBr, in the gas", "what_changes": "the number of Me ligands, n", "about": "These values are gathered from the members' own records, and the series may have further members that aren't given here. A pair of members is compared in the methods that have both. The methods disagree on it if two put it in opposite orders, each by more than any stated margin, and it's otherwise too close to tell if one is within that margin. Signs are counted likewise. A percentage is null where the mean size is within the margin. Agreement between methods doesn't show that they're right.", "quantities": [{"quantity": "the threshold at 0 K of dissociative attachment, with the electron on what is lost, in eV", "methods_and_checks": ["A threshold is the least energy that an electron has to bring for the parts at rest, with no barrier or resonance calculated, and a negative one means that the step gives out energy. Single points in PySCF, in a triple-zeta basis with diffuse functions (quadruple zeta for CCSD(T)), on ωB97X-D3(BJ) structures, with a shared spin–orbit shift and, unless the value is vertical, zero-point energy. A member may never have been made. Each ion has the lowest form that any start reached. Other isomers weren't searched for, and may lie lower. Thresholds of attachment aren't checked against measurements."], "members": [{"member": "e⁻ + SiBr → Si + Br⁻", "ωB97M-V": 0.5, "PBE0-D3(BJ)": 0.54, "r²SCAN-D4": 0.52, "B2GP-PLYP-D3(BJ)": 0.47, "CCSD(T)": 0.41}, {"member": "e⁻ + SiMeBr → SiMe + Br⁻", "ωB97M-V": 0.63, "PBE0-D3(BJ)": 0.58, "r²SCAN-D4": 0.54, "B2GP-PLYP-D3(BJ)": 0.58, "CCSD(T)": 0.54}, {"member": "e⁻ + SiMe2Br → SiMe2 + Br⁻", "ωB97M-V": -0.3, "PBE0-D3(BJ)": 0.05, "r²SCAN-D4": 0.13, "B2GP-PLYP-D3(BJ)": -0.09, "CCSD(T)": -0.24}, {"member": "e⁻ + SiMe3Br → SiMe3 + Br⁻", "ωB97M-V": 1.12, "PBE0-D3(BJ)": 0.99, "r²SCAN-D4": 0.92, "B2GP-PLYP-D3(BJ)": 1.05, "CCSD(T)": 1.04}], "agreement": {"margin": 0.05, "all methods": {"on_each_member's_sign": {"agree": 3, "disagree": 1}, "on_each_pair's_order": {"agree": 5, "disagree": 0, "too_close_to_tell": 1}}, "PBE0-D3(BJ) against ωB97M-V": {"on_each_member's_sign": {"agree": 3, "disagree": 0, "too_close_to_tell": 1}, "on_each_pair's_order": {"agree": 5, "disagree": 0, "too_close_to_tell": 1}, "mean_difference": 0.0525, "mean_absolute_difference_as_percent_of_the_mean_size": 22.4, "mean_absolute_difference_in_changes_between_members_as_percent_of_their_mean_size": 34.9}, "r²SCAN-D4 against ωB97M-V": {"on_each_member's_sign": {"agree": 3, "disagree": 1}, "on_each_pair's_order": {"agree": 5, "disagree": 0, "too_close_to_tell": 1}, "mean_difference": 0.04, "mean_absolute_difference_as_percent_of_the_mean_size": 29.0, "mean_absolute_difference_in_changes_between_members_as_percent_of_their_mean_size": 45.6}, "B2GP-PLYP-D3(BJ) against ωB97M-V": {"on_each_member's_sign": {"agree": 4, "disagree": 0}, "on_each_pair's_order": {"agree": 6, "disagree": 0}, "mean_difference": 0.015, "mean_absolute_difference_as_percent_of_the_mean_size": 14.1, "mean_absolute_difference_in_changes_between_members_as_percent_of_their_mean_size": 19.6}, "CCSD(T) against ωB97M-V": {"on_each_member's_sign": {"agree": 4, "disagree": 0}, "on_each_pair's_order": {"agree": 6, "disagree": 0}, "mean_difference": -0.05, "mean_absolute_difference_as_percent_of_the_mean_size": 12.5, "mean_absolute_difference_in_changes_between_members_as_percent_of_their_mean_size": 10.5}}}, {"quantity": "the threshold at 0 K of dissociative ionisation, in eV", "methods_and_checks": ["A threshold is the least energy that an electron has to bring for the parts at rest, with no barrier or resonance calculated, and a negative one means that the step gives out energy. Single points in PySCF, in a triple-zeta basis with diffuse functions (quadruple zeta for CCSD(T)), on ωB97X-D3(BJ) structures, with a shared spin–orbit shift and, unless the value is vertical, zero-point energy. A member may never have been made. Each ion has the lowest form that any start reached. Other isomers weren't searched for, and may lie lower. The check that follows covers only the members that are marked as within it. On 16 measured thresholds of dissociative ionisation (of halomethanes, three hydrides and three carbonyls), ωB97M-V is off by a mean of 0.25 eV (2.1%), which passes the limit of 3% that was set beforehand, as do its trends."], "members": [{"member": "e⁻ + SiBr → Si⁺ + Br + 2 e⁻", "ωB97M-V": 11.62, "PBE0-D3(BJ)": 12.0, "r²SCAN-D4": 12.14, "B2GP-PLYP-D3(BJ)": 11.7, "CCSD(T)": 11.78}, {"member": "e⁻ + SiMeBr → SiMe⁺ + Br + 2 e⁻", "ωB97M-V": 10.65, "PBE0-D3(BJ)": 10.94, "r²SCAN-D4": 11.03, "B2GP-PLYP-D3(BJ)": 10.76, "CCSD(T)": 10.82}, {"member": "e⁻ + SiMe2Br → SiMe2⁺ + Br + 2 e⁻", "ωB97M-V": 10.67, "PBE0-D3(BJ)": 10.88, "r²SCAN-D4": 10.93, "B2GP-PLYP-D3(BJ)": 10.78, "CCSD(T)": 10.87}, {"member": "e⁻ + SiMe3Br → SiMe3⁺ + Br + 2 e⁻", "ωB97M-V": 10.4, "PBE0-D3(BJ)": 10.49, "r²SCAN-D4": 10.54, "B2GP-PLYP-D3(BJ)": 10.45, "CCSD(T)": 10.56}], "agreement": {"margin": 0.05, "all methods": {"on_each_member's_sign": {"agree": 4, "disagree": 0}, "on_each_pair's_order": {"agree": 5, "disagree": 0, "too_close_to_tell": 1}}, "PBE0-D3(BJ) against ωB97M-V": {"on_each_member's_sign": {"agree": 4, "disagree": 0}, "on_each_pair's_order": {"agree": 5, "disagree": 0, "too_close_to_tell": 1}, "mean_difference": 0.243, "mean_absolute_difference_as_percent_of_the_mean_size": 2.2, "mean_absolute_difference_in_changes_between_members_as_percent_of_their_mean_size": 25.8}, "r²SCAN-D4 against ωB97M-V": {"on_each_member's_sign": {"agree": 4, "disagree": 0}, "on_each_pair's_order": {"agree": 5, "disagree": 0, "too_close_to_tell": 1}, "mean_difference": 0.325, "mean_absolute_difference_as_percent_of_the_mean_size": 3.0, "mean_absolute_difference_in_changes_between_members_as_percent_of_their_mean_size": 34.2}, "B2GP-PLYP-D3(BJ) against ωB97M-V": {"on_each_member's_sign": {"agree": 4, "disagree": 0}, "on_each_pair's_order": {"agree": 5, "disagree": 0, "too_close_to_tell": 1}, "mean_difference": 0.0875, "mean_absolute_difference_as_percent_of_the_mean_size": 0.8, "mean_absolute_difference_in_changes_between_members_as_percent_of_their_mean_size": 5.7}, "CCSD(T) against ωB97M-V": {"on_each_member's_sign": {"agree": 4, "disagree": 0}, "on_each_pair's_order": {"agree": 5, "disagree": 0, "too_close_to_tell": 1}, "mean_difference": 0.172, "mean_absolute_difference_as_percent_of_the_mean_size": 1.6, "mean_absolute_difference_in_changes_between_members_as_percent_of_their_mean_size": 3.5}}}, {"quantity": "the threshold at 0 K of dissociative attachment, with the electron on what remains, in eV", "methods_and_checks": ["A threshold is the least energy that an electron has to bring for the parts at rest, with no barrier or resonance calculated, and a negative one means that the step gives out energy. Single points in PySCF, in a triple-zeta basis with diffuse functions (quadruple zeta for CCSD(T)), on ωB97X-D3(BJ) structures, with a shared spin–orbit shift and, unless the value is vertical, zero-point energy. A member may never have been made. Each ion has the lowest form that any start reached. Other isomers weren't searched for, and may lie lower. Thresholds of attachment aren't checked against measurements."], "members": [{"member": "e⁻ + SiBr → Si⁻ + Br", "ωB97M-V": 2.45, "PBE0-D3(BJ)": 2.36, "r²SCAN-D4": 2.32, "B2GP-PLYP-D3(BJ)": 2.45, "CCSD(T)": 2.26}, {"member": "e⁻ + SiMeBr → SiMe⁻ + Br", "ωB97M-V": 3.16, "PBE0-D3(BJ)": 2.94, "r²SCAN-D4": 2.86, "B2GP-PLYP-D3(BJ)": 3.06, "CCSD(T)": 2.97}, {"member": "e⁻ + SiMe2Br → SiMe2⁻ + Br", "ωB97M-V": 2.6, "PBE0-D3(BJ)": 2.76, "r²SCAN-D4": 2.79, "B2GP-PLYP-D3(BJ)": 2.73, "CCSD(T)": 2.57}, {"member": "e⁻ + SiMe3Br → SiMe3⁻ + Br", "ωB97M-V": 3.43, "PBE0-D3(BJ)": 3.54, "r²SCAN-D4": 3.57, "B2GP-PLYP-D3(BJ)": 3.52, "CCSD(T)": 3.39}], "agreement": {"margin": 0.05, "all methods": {"on_each_member's_sign": {"agree": 4, "disagree": 0}, "on_each_pair's_order": {"agree": 6, "disagree": 0}}, "PBE0-D3(BJ) against ωB97M-V": {"on_each_member's_sign": {"agree": 4, "disagree": 0}, "on_each_pair's_order": {"agree": 6, "disagree": 0}, "mean_difference": -0.01, "mean_absolute_difference_as_percent_of_the_mean_size": 5.0, "mean_absolute_difference_in_changes_between_members_as_percent_of_their_mean_size": 38.3}, "r²SCAN-D4 against ωB97M-V": {"on_each_member's_sign": {"agree": 4, "disagree": 0}, "on_each_pair's_order": {"agree": 6, "disagree": 0}, "mean_difference": -0.025, "mean_absolute_difference_as_percent_of_the_mean_size": 6.5, "mean_absolute_difference_in_changes_between_members_as_percent_of_their_mean_size": 49.7}, "B2GP-PLYP-D3(BJ) against ωB97M-V": {"on_each_member's_sign": {"agree": 4, "disagree": 0}, "on_each_pair's_order": {"agree": 6, "disagree": 0}, "mean_difference": 0.03, "mean_absolute_difference_as_percent_of_the_mean_size": 2.7, "mean_absolute_difference_in_changes_between_members_as_percent_of_their_mean_size": 22.3}, "CCSD(T) against ωB97M-V": {"on_each_member's_sign": {"agree": 4, "disagree": 0}, "on_each_pair's_order": {"agree": 6, "disagree": 0}, "mean_difference": -0.113, "mean_absolute_difference_as_percent_of_the_mean_size": 3.9, "mean_absolute_difference_in_changes_between_members_as_percent_of_their_mean_size": 18.0}}}]}